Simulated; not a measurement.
{"material": "amorphous SiO₂/largely crystalline HfO₂ with an oxide layer of 75% Sn and 25% Ag", "family": "dipole layers between amorphous silica and largely crystalline hafnia", "design": {"dopant": "Sn", "codopant": "Ag", "share": 25}, "added_cations_1e14_per_cm2": {"Ag": 1.81, "Sn": 5.44}, "method": "Learned potentials made this structure. NEP89 quenched the two films, and PET-MAD relaxed them, and then, with every mass set to 25 u, melted the middle of the stack at 5000 K, held it at 3200 K for 4.5 ps, cooled it to 1400 K in 9 ps and then to 100 K, and relaxed it. r²SCAN at 500 eV (PAW, Γ point, dipole correction) then relaxed it for up to 12 steps, towards 0.12 eV/Å. Atoms tagged 0 stayed where the potentials put them, and those tagged 2 moved as one body. The undoped stacks' and crystalline oxides' values were calculated beforehand in the DFT code, with the same PAW files. A threshold shift is the vacuum step of a blank, which is the same stack with a layer of HfO₂, less this stack's.", "check_against_measurements": "This method missed its check: for six elements, differences between mean shifts were 0.32 V off, where 0.25 was allowed and predicting no change gives 0.44. That supports a large change's direction, and not its size. The other quantities are unchecked. No measured shift was compared for Ag. No measured shift was compared for Sn.", "limits": "There is no silicon channel, gate metal or fixed charge, and the layer was put at the interface by hand. The potentials have no explicit long-range electrostatics. PET-MAD's energies favour large dipoles more than r²SCAN's do, so it probably exaggerates differences between layers. The slab's free faces can set its gap. The melt's height is fixed by an assumed volume for each oxide, which the added thickness mostly repeats.", "note": "This is one small glass. Its step scatters from glass to glass by 0.6 to 1.2 V, depending on the layer, so only the mean of many is a prediction. A state's shares are as the DFT code divides it among the atoms, and another division would give other shares.", "zero_of_the_shifts": "The blank only adds HfO₂ to HfO₂, which should shift nothing, yet its vacuum step lies 0.26 ± 0.05 V from that of the stack with no layer, for an unknown cause. So the zero of these shifts is unsure by about that much, and those from the blank were mostly more negative than the measured ones. This layer's mean shift is negative from the blank and positive from the stack with no layer, so the calculation doesn't show which way it moves a threshold.", "threshold_shift_of_all_cells_V": {"mean": -0.268, "standard_error": 0.071, "cells": 116, "mean_from_the_stack_with_no_layer": 0.018}, "r2SCAN": {"vacuum_step_hafnia_less_silica_eV": -1.411, "slab_gap_eV": 1.89, "highest_filled_state_shares": {"Si": 0.01, "O": 0.36, "Hf": 0.01, "Sn": 0.01, "Ag": 0.61}, "lowest_empty_state_shares": {"Si": 0.01, "O": 0.57, "Hf": 0.06, "Sn": 0.3, "Ag": 0.05}, "threshold_shift_V": -0.133, "largest_force_left_eV_per_angstrom": 0.102, "dopants": {"Ag": {"effective_coordination_number": 3.7, "oxygen_bond_angstrom": 2.368, "share_of_its_oxygens_on_Si": 0.33, "share_of_its_oxygens_on_Hf": 0.44}, "Sn": {"effective_coordination_number": 5.23, "oxygen_bond_angstrom": 2.053, "share_of_its_oxygens_on_Si": 0.15, "share_of_its_oxygens_on_Hf": 0.73}}, "Si_O_Si_bridges": 46, "oxygens_on_one_Si": 4, "O_O_bonds": 0}, "structure_from_the_learned_potentials": {"cell_angstrom": [10.5, 10.5, 29.0], "elements": "Si O Si Si Si O O O O Si O O Si O O O O O Si O O Si O O Si Si O Si O Si O O O O Si O O Si O Si O O O Si Si O Si Si Si O Si O O O Si O O O O O O O O Si O O O O O Si O O Hf O Hf O O O O O O Hf O O O Hf Hf O Hf O O Hf Hf Hf O O Hf O Hf O O Hf Hf Hf O Hf O O O Hf O O Hf Hf Hf O O O O O O Hf O O Hf O O O O O O O O O O Hf O O Hf Hf O O O O Sn Sn O O O Sn O Sn O O O Sn Ag O O O O Sn Ag O O", "tags": "000010011100010000011100110110011101101110000110110000111001101111001000221212122212212122222111211121122122221122122121122111222221111112111111111111111111111111111", "positions_angstrom": [[8.664, 9.329, 6.21], [10.185, 8.838, 6.149], [7.684, 6.596, 6.063], [7.259, 2.282, 8.489], [7.928, 9.79, 12.748], [2.057, 10.131, 6.131], [5.978, 1.662, 7.696], [2.723, 5.796, 11.466], [4.584, 7.674, 11.893], [2.82, 2.389, 9.027], [9.453, 3.037, 5.216], [3.985, 9.291, 7.606], [4.941, 5.082, 6.236], [10.089, 10.28, 9.698], [10.035, 4.465, 7.466], [1.264, 8.725, 8.195], [8.048, 9.364, 7.73], [1.68, 3.224, 8.263], [7.469, 8.053, 8.53], [0.755, 10.198, 18.135], [3.562, 7.375, 9.522], [2.175, 10.072, 12.377], [6.226, 5.941, 5.72], [8.746, 0.332, 5.6], [5.264, 4.405, 9.184], [3.997, 6.53, 10.844], [8.416, 2.32, 7.374], [9.189, 0.91, 10.472], [4.147, 3.247, 9.318], [5.539, 1.998, 6.15], [4.389, 0.881, 5.879], [0.35, 5.977, 12.503], [10.312, 7.709, 10.219], [7.873, 1.37, 9.656], [3.386, 0.126, 6.921], [2.309, 1.871, 10.446], [0.675, 4.966, 9.95], [2.026, 5.938, 6.084], [8.597, 0.472, 11.896], [4.933, 9.301, 11.643], [6.734, 3.703, 9.102], [6.88, 1.986, 5.227], [7.811, 8.13, 5.462], [4.512, 8.522, 8.908], [0.859, 4.606, 8.38], [10.188, 2.15, 10.772], [1.137, 2.17, 11.5], [1.22, 8.806, 6.574], [1.24, 5.125, 11.48], [5.129, 5.435, 10.439], [9.922, 4.499, 5.837], [8.8, 5.603, 5.441], [1.813, 5.718, 7.685], [5.887, 7.891, 8.389], [8.921, 7.531, 11.072], [1.356, 3.631, 12.13], [6.369, 9.55, 12.306], [4.932, 5.23, 7.84], [3.539, 5.602, 5.618], [1.693, 9.321, 10.975], [3.236, 3.353, 18.029], [0.9, 5.006, 5.32], [4.916, 9.581, 10.061], [0.64, 9.021, 9.723], [7.794, 8.152, 10.079], [8.875, 8.504, 12.391], [4.967, 3.49, 5.926], [1.839, 7.519, 5.831], [2.048, 9.37, 13.845], [8.409, 1.913, 5.803], [7.998, 6.759, 7.678], [3.024, 1.074, 8.164], [6.236, 5.044, 22.258], [7.348, 3.294, 21.967], [7.23, 1.601, 18.459], [10.069, 10.291, 21.77], [10.036, 5.842, 15.067], [7.678, 1.545, 23.781], [5.906, 8.6, 20.101], [4.869, 1.541, 23.733], [10.068, 3.287, 21.766], [3.572, 10.291, 23.356], [0.717, 8.487, 20.062], [2.099, 10.29, 21.964], [7.349, 10.296, 21.968], [2.021, 4.959, 18.566], [0.984, 1.541, 22.247], [8.712, 5.019, 19.767], [0.986, 8.541, 22.249], [2.427, 8.542, 23.779], [2.427, 1.544, 23.772], [8.824, 3.291, 23.354], [0.986, 5.04, 22.248], [9.862, 3.23, 19.617], [3.208, 6.563, 18.147], [8.663, 1.525, 19.925], [6.237, 8.545, 22.256], [8.525, 3.17, 17.966], [7.183, 8.503, 18.482], [0.697, 4.996, 20.13], [4.82, 10.294, 21.773], [4.568, 6.741, 19.67], [8.69, 7.028, 15.927], [8.823, 10.293, 23.356], [7.68, 5.042, 23.784], [4.562, 10.344, 19.557], [10.121, 1.542, 23.726], [4.87, 5.043, 23.732], [2.098, 6.791, 21.966], [6.233, 1.544, 22.257], [8.637, 10.454, 17.88], [9.866, 8.704, 15.86], [3.572, 6.79, 23.358], [3.57, 3.291, 23.356], [9.861, 10.314, 19.682], [10.066, 6.79, 21.766], [4.87, 8.541, 23.729], [3.415, 1.521, 19.823], [2.427, 5.041, 23.778], [0.746, 3.25, 18.128], [7.679, 5.054, 16.402], [8.826, 6.792, 23.357], [7.68, 8.548, 23.783], [6.032, 3.33, 18.269], [4.57, 3.286, 19.667], [5.929, 5.052, 20.135], [4.819, 6.792, 21.773], [10.122, 5.039, 23.722], [4.819, 3.291, 21.774], [2.099, 3.293, 21.961], [10.122, 8.536, 23.725], [7.086, 8.482, 16.402], [8.513, 6.909, 18.03], [8.688, 8.603, 19.861], [6.067, 10.304, 18.062], [9.833, 6.791, 19.658], [5.944, 1.499, 20.083], [7.348, 6.795, 21.973], [7.229, 5.038, 18.381], [8.248, 3.162, 15.729], [6.021, 6.775, 18.277], [3.444, 8.626, 19.614], [8.364, 3.729, 13.856], [0.676, 6.638, 18.151], [1.934, 8.28, 18.302], [2.954, 10.047, 15.657], [4.799, 9.903, 14.991], [3.446, 0.124, 17.705], [7.693, 6.776, 14.217], [6.556, 10.285, 15.782], [1.332, 0.958, 12.554], [9.006, 5.499, 13.31], [3.794, 10.263, 12.248], [1.59, 0.955, 16.059], [6.887, 1.694, 16.26], [2.064, 1.606, 18.195], [1.129, 7.34, 14.409], [0.705, 1.506, 20.037], [7.885, 10.225, 14.294], [9.615, 1.792, 15.735], [2.241, 8.378, 16.358], [10.184, 0.049, 16.335], [5.658, 7.54, 14.116], [8.452, 6.049, 11.467], [3.41, 4.97, 20.036]]}, "structure_after_r2SCAN": {"cell_angstrom": [10.5, 10.5, 29.0], "elements": "Si O Si Si Si O O O O Si O O Si O O O O O Si O O Si O O Si Si O Si O Si O O O O Si O O Si O Si O O O Si Si O Si Si Si O Si O O O Si O O O O O O O O Si O O O O O Si O O Hf O Hf O O O O O O Hf O O O Hf Hf O Hf O O Hf Hf Hf O O Hf O Hf O O Hf Hf Hf O Hf O O O Hf O O Hf Hf Hf O O O O O O Hf O O Hf O O O O O O O O O O Hf O O Hf Hf O O O O Sn Sn O O O Sn O Sn O O O Sn Ag O O O O Sn Ag O O", "tags": "000010011100010000011100110110011101101110000110110000111001101111001000221212122212212122222111211121122122221122122121122111222221111112111111111111111111111111111", "positions_angstrom": [[8.664, 9.329, 6.21], [10.185, 8.838, 6.149], [7.684, 6.596, 6.063], [7.259, 2.282, 8.489], [7.921, 9.516, 12.706], [2.057, 10.131, 6.131], [5.978, 1.662, 7.696], [2.678, 5.719, 11.423], [4.483, 7.602, 11.891], [2.804, 2.378, 9.034], [9.453, 3.037, 5.216], [3.985, 9.291, 7.606], [4.941, 5.082, 6.236], [10.04, 10.204, 9.684], [10.035, 4.465, 7.466], [1.264, 8.725, 8.195], [8.048, 9.364, 7.73], [1.68, 3.224, 8.263], [7.469, 8.053, 8.53], [0.549, 9.523, 17.909], [3.55, 7.356, 9.488], [2.121, 9.949, 12.34], [6.226, 5.941, 5.72], [8.746, 0.332, 5.6], [5.252, 4.388, 9.177], [3.937, 6.485, 10.803], [8.416, 2.32, 7.374], [9.135, 0.804, 10.488], [4.132, 3.234, 9.325], [5.539, 1.998, 6.15], [4.389, 0.881, 5.879], [0.261, 5.847, 12.467], [10.318, 7.606, 10.165], [7.856, 1.351, 9.664], [3.386, 0.126, 6.921], [2.266, 1.84, 10.437], [0.637, 4.901, 9.949], [2.026, 5.938, 6.084], [8.546, 0.24, 11.876], [4.881, 9.214, 11.685], [6.726, 3.697, 9.101], [6.88, 1.986, 5.227], [7.811, 8.13, 5.462], [4.512, 8.522, 8.908], [0.859, 4.606, 8.38], [10.128, 2.034, 10.85], [1.105, 2.072, 11.516], [1.22, 8.806, 6.574], [1.21, 5.03, 11.468], [5.1, 5.412, 10.436], [9.922, 4.499, 5.837], [8.8, 5.603, 5.441], [1.813, 5.718, 7.685], [5.887, 7.891, 8.389], [8.934, 7.32, 11.002], [1.313, 3.544, 12.14], [6.33, 9.378, 12.347], [4.932, 5.23, 7.84], [3.539, 5.602, 5.618], [1.675, 9.262, 10.913], [2.986, 2.714, 17.821], [0.9, 5.006, 5.32], [4.899, 9.534, 10.106], [0.603, 8.956, 9.698], [7.81, 8.056, 10.075], [8.85, 8.23, 12.36], [4.967, 3.49, 5.926], [1.839, 7.519, 5.831], [1.901, 9.107, 13.706], [8.409, 1.913, 5.803], [7.998, 6.759, 7.678], [3.024, 1.074, 8.164], [5.949, 4.398, 22.018], [7.06, 2.648, 21.728], [7.005, 1.015, 18.209], [9.782, 9.645, 21.53], [9.841, 5.153, 14.926], [7.391, 0.898, 23.542], [5.63, 7.954, 19.86], [4.582, 0.895, 23.494], [9.781, 2.64, 21.526], [3.284, 9.645, 23.117], [0.452, 7.829, 19.826], [1.812, 9.644, 21.725], [7.062, 9.65, 21.728], [1.767, 4.318, 18.338], [0.697, 0.895, 22.007], [8.436, 4.39, 19.553], [0.699, 7.895, 22.01], [2.14, 7.896, 23.539], [2.14, 0.898, 23.533], [8.537, 2.645, 23.115], [0.699, 4.394, 22.008], [9.59, 2.618, 19.382], [2.927, 5.936, 17.923], [8.412, 0.9, 19.686], [5.95, 7.899, 22.016], [8.28, 2.592, 17.731], [6.907, 7.825, 18.249], [0.423, 4.385, 19.884], [4.533, 9.648, 21.534], [4.297, 6.116, 19.426], [8.567, 6.413, 15.749], [8.536, 9.647, 23.117], [7.393, 4.396, 23.544], [4.326, 9.735, 19.313], [9.834, 0.896, 23.486], [4.583, 4.396, 23.492], [1.811, 6.145, 21.726], [5.946, 0.898, 22.017], [8.467, 9.934, 17.583], [9.787, 8.073, 15.709], [3.285, 6.144, 23.118], [3.282, 2.645, 23.117], [9.619, 9.685, 19.424], [9.78, 6.144, 21.526], [4.583, 7.895, 23.489], [3.149, 0.884, 19.645], [2.14, 4.395, 23.538], [0.49, 2.627, 17.927], [7.418, 4.458, 16.159], [8.539, 6.145, 23.118], [7.393, 7.901, 23.543], [5.772, 2.703, 18.033], [4.313, 2.651, 19.435], [5.655, 4.427, 19.886], [4.532, 6.145, 21.533], [9.835, 4.393, 23.483], [4.532, 2.645, 21.534], [1.812, 2.647, 21.721], [9.835, 7.89, 23.486], [6.938, 7.879, 16.171], [8.246, 6.257, 17.829], [8.422, 8.0, 19.594], [5.888, 9.676, 17.819], [9.574, 6.154, 19.426], [5.694, 0.868, 19.832], [7.061, 6.149, 21.733], [6.972, 4.399, 18.136], [8.083, 2.629, 15.434], [5.738, 6.139, 18.02], [3.184, 8.03, 19.314], [8.236, 3.256, 13.565], [0.394, 6.01, 17.881], [1.654, 7.639, 18.041], [2.82, 9.556, 15.503], [4.668, 9.342, 14.839], [3.312, -0.369, 17.475], [7.616, 6.289, 13.997], [6.416, 9.717, 15.622], [1.322, 0.855, 12.556], [8.92, 5.046, 13.082], [3.742, 10.183, 12.279], [1.38, 0.401, 15.929], [6.701, 1.157, 16.013], [1.811, 0.986, 18.007], [1.123, 6.779, 14.411], [0.451, 0.861, 19.787], [7.93, 9.793, 14.299], [9.476, 1.289, 15.519], [2.187, 7.823, 16.146], [9.953, -0.513, 16.063], [5.583, 7.014, 13.924], [8.473, 5.803, 11.269], [3.14, 4.338, 19.807]]}, "run_times": ["melt and quench of 2 cells with the learned potential PET-MAD, 64 runs (165 atoms): 2,189 to 5,012 s each on 4 vCPUs (AMD EPYC, Intel Xeon).", "r²SCAN relaxation, 127 runs (165 atoms): 136 to 1,533 s each on 16 vCPUs (AMD EPYC, Intel Xeon).", "HSE06 single point, 4 runs (165 atoms): 758 to 1,166 s each on 16 vCPUs (Intel Xeon)."]}